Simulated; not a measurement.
{"formula": "CrIr2", "space_group": "Pnma", "property": "magnetocrystalline anisotropy and orbital moments", "method": {"name": "r²SCAN with spin–orbit coupling, in the projected form, by second variation, summed by tetrahedra, without the spins' canting", "program": "dft", "known_error": "On 20 ferromagnetic metals in our tests, given their measured structures and orders, it had the measured easy direction for 16 and the anisotropy constant within a factor of two for 10, but another order can reverse its sign. r²SCAN has no unique form for spins that can tilt. On 60 random magnets with small cells, in the DFT code but with smearing, older PAW data and coarser k-meshes, the spin–orbit part in its multicollinear form, which we trust less, differed from the projected form's by a median of 21%, and had the other sign for 6."}, "notes": ["With so heavy an element, second variation can be a third off a self-consistent result.", "The anisotropy is for 0 K, and includes the dipolar energy. We haven't tested the orbital moments against measurements.", "An element's sites are numbered as they come in the structure.", "The remaining notes are on the crystal's structure and ground state.", "r²SCAN puts the magnetic metals Cr, Fe and Co too low in energy beside many of their compounds, so one that has been made can seem unstable, most of all where that element is among its competing phases.", "r²SCAN can give a metal moments that are too large, or that the real one lacks, and can choose the wrong order."], "structure": {"cell": {"a": 4.707, "b": 4.269, "c": 8.119}, "sites": [["Cr", "4c", 0.1676, 0.25, 0.1642], ["Ir", "4c", 0.1606, 0.25, 0.8324], ["Ir", "4c", 0.1642, 0.25, 0.4978]], "relaxed_in": "r²SCAN", "starting_structure": "a calculated one from the Alexandria database"}, "values": {"anisotropy_constant_MJ_per_m3": 2.36, "anisotropy_energy_meV_per_magnetic_atom": 0.6, "easy_axis": "b", "hard_axis": "c", "direction_is_clear_of_the_k_point_error": true, "orbital_moments_μB": {"spins along b": {"Cr": 0.068, "Ir1": 0.02, "Ir2": 0.002}, "spins along a": {"Cr": 0.084, "Ir1": 0.035, "Ir2": 0.038}}}, "ground_state": {"method": "r²SCAN", "program": "dft", "energy_above_hull_meV_per_atom": 71, "magnetic_order": "antiferromagnetic"}, "notes_on_the_results": {"notes": ["In the calculated order, spins are opposed in all of the Cr–Cr pairs at 2.73 Å and in all at 3.76 Å. The real crystal's pattern can be another.", "Spin–orbit coupling is added to the collinear state by second variation. In r²SCAN the spin moments within atomic spheres are Cr ±2.08, Ir1 ±0.14, Ir2 ±0.11 μB.", "The easiest direction is b. Spins along a cost 0.60 meV per magnetic atom more, and along c, the hardest, 2.15. The barrier between the first two is K = 2.36 MJ/m³, to within about 0.17 from the k-points and how they are summed.", "In meV per magnetic atom, the energy along a less that along b is made of +0.58 from spin–orbit coupling in second variation with smearing, +0.00 from removing the smearing and +0.02 from the dipolar fields between the atoms (without a sample's shape). Half the change in each element's spin–orbit energy is Cr +0.08, Ir +0.47. That splits what two elements cause together equally between them, and would add up to the first part if second order were exact.", "Orbital moments are means over a site's atoms, projected on orthogonalised (Löwdin) atomic orbitals, in second variation, and positive where parallel to the atom's spin.", "The dipolar part is summed over the spin density of the run without spin–orbit coupling. It leaves out each atom's field on itself, taking an atom to be all the points that lie nearest to it.", "In its projected form, r²SCAN sees the spin density only along the direction that is being tested, so a tilt of the spins away from that direction has no exchange field. Symmetry lets the spins cant when they lie along some of these directions. The projected form leaves out the energy of that canting, which can exceed the whole anisotropy, and reverse its sign.", "The finest k-mesh has 6,912 points. The directions' energies are summed on it by tetrahedra, which have no smearing but converge more slowly with the k-mesh. The density, the spin and orbital moments and the elements' shares have a Gaussian smearing of 0.1 eV. The PAW data and the cutoff, of 627 eV, are the defaults of the DFT code."]}, "run_times": {"this_property": ["r²SCAN single point (12 atoms, 256 k-points, spin-polarised): 47 s on 8 vCPUs (Intel Xeon).", "NumPy and SciPy, dipolar sum over the spin density: 6 s on 8 vCPUs (Intel Xeon).", "r²SCAN single point with force-theorem magnetic anisotropy, continued from the converged state, 2 runs (12 atoms, 256 k-points, spin-polarised): 6.9 min (2,048-point k-mesh for the non-self-consistent bands) and 17 min (6,912-point k-mesh for the non-self-consistent bands) on 8 vCPUs (Intel Xeon).", "Together these used 3.3 vCPU-hours."]}}